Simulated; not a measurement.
{"subject": "Si with V on 1.56% of the Si sites (7.7×10²⁰ cm⁻³)", "series": ["Dopants on 1.56% of the Si sites of Si (7.7×10²⁰ cm⁻³)", "V in Si"], "host": {"name": "Si", "space_group": "Fd-3m", "conventional_vectors_ang": {"a": [5.444, 0.0, 0.0], "b": [0.0, 5.444, 0.0], "c": [0.0, 0.0, 5.444]}, "about": "Its lattice was relaxed beforehand in our DFT code, with r²SCAN.", "conduction_edge_at": "0.83 of the way from Γ to X", "valence_edge_at": "Γ"}, "cell": {"about": "One neutral dopant in a periodic cell with the undoped lattice, so the dopants form an ordered array, all of them substitutional, with no pairs, clusters or compensating defects. It doesn't show whether so much can be dissolved, or how much of it would be active in a real sample. In particular, one neutral dopant can't form a negative DX centre by taking another's electron.", "formula": "Si63V", "nearest_dopants_apart_ang": 10.9, "vectors_ang": [[10.889, 0.0, 0.0], [0.0, 10.889, 0.0], [0.0, 0.0, 10.889]]}, "structure": {"method": "r²SCAN in VASP 6.6.1 (our patched build), on a k-mesh of 3×3×3, through Γ, with our own optimiser. PBEsol first relaxed 6 starts with no symmetry in a cell of 64 atoms: the dopant on its site, with its neighbours moved out or in, with a bond broken in either of two ways, and shaken. r²SCAN then relaxed the lowest few there, each with the symmetry that it nearly had, and the best once more with no symmetry and a bond stretched. A form with less symmetry is taken only if it's lower by about 0.03 eV. In r²SCAN, a dopant whose valence differs from the replaced atom's began with a moment, and unless one is given lost it, or was lower without it. A hybrid's own relaxation, which wasn't run, might trap a carrier that this leaves free.", "site": "Si site, beside 4 Si", "point_group": "-43m", "keeps_the_site's_symmetry": true, "dopant's_move_ang": 0.0, "bonds_ang": ["Si 2.448", "Si 2.448", "Si 2.448", "Si 2.448"], "the_replaced_atom's_bonds_ang": ["Si 2.357", "Si 2.357", "Si 2.357", "Si 2.357"], "atoms_near_the_dopant_ang": ["V 0.000 0.000 0.000", "Si -1.413 -1.413 -1.413", "Si -1.413 1.413 1.413", "Si 1.413 -1.413 1.413", "Si 1.413 1.413 -1.413", "Si 0.003 -2.734 2.734", "Si -0.003 2.734 2.734", "Si 0.003 2.734 -2.734", "Si -0.003 -2.734 -2.734", "Si 2.734 -0.003 2.734", "Si 2.734 0.003 -2.734", "Si 2.734 2.734 -0.003", "Si 2.734 -2.734 0.003", "Si -2.734 0.003 2.734", "Si -2.734 -0.003 -2.734", "Si -2.734 2.734 0.003", "Si -2.734 -2.734 -0.003"]}, "lattice_strain": {"method": "r²SCAN in VASP 6.6.1 (our patched build): the doped cell's stress, less the undoped cell's and corrected for the plane waves' cutoff and the forces left on its atoms, over the host's stiffness. This is the strain that would free the cell, to first order, averaged over the dopant's orientations. It includes the free carriers' own effect. The bands below are at the undoped lattice, and the gap's further change is the undoped host's under this strain, in r²SCAN.", "known_error": "Against measured lattices, for 17 dopants in Si, Ge, diamond, GaAs, GaSb and two oxides, the median error in the strain over the dopants' density was 0.25 Å³, or 9%, with every sign right, which passed our check. In those oxides, Nb's in SrTiO₃ was 1% too large, and Sn's in In₂O₃ 37% too small. It has no layered host.", "mean_linear_strain_percent": 0.167, "linear_strain_over_the_dopants'_density_ang3": 2.16, "gap's_further_change_eV": 0.009}, "bands": {"method": "Each method is a self-consistent run in VASP 6.6.1 (our patched build) on the structure above, with a Gaussian smearing of 0.08 eV and no spin–orbit coupling. Our own script unfolds its orbitals by projecting them on the host's Bloch states. A doped cell's band edge is where most of the weight of the host's edge state has gone, so the dopant's own states may lie in the gap beyond it. Where the dopant splits degenerate states, an edge or valley is the mean of those that fold onto one k-point of the cell. Changes are from the same cell with no dopant, and an edge's own shift is against the mean potential at the cores of the host's atoms beyond the dopant's neighbours. A share on an atom is that of the weight within all the atoms' spheres. Carriers count as free where over half of their orbital (or 35%, if that gives a whole number of them) lies on the host's few states nearest the edge, or nearly all on its nearest dozen, and the edge itself holds some. Two filled orbitals that share one such state evenly count as one. The plane waves reach 330 eV, with the PAW files Si_GW and V_sv. Levels are from the doped cell's valence edge, and their ranges are over the k-points that were run. The dopant's own are the states with over a quarter of their weight on it, within the energies that were looked at. For these levels, an edge that isn't well defined is taken as the undoped cell's, aligned by the potential at the cores, or, in a cell with no free carriers or partly filled band, as its lowest empty level, if that is higher.", "known_error": "Which of a dopant's carriers are bound, and its own levels, weren't checked against measurements, and one dopant in a cell can't be a mixture of charge states. Mo on 6.25% of In₂O₃'s In sites has no free electrons here in HSE06, though measured Mo-doped films have 2 to 5×10²⁰ cm⁻³. In our tests on F in ZnO and Al in Si, a cutoff of 620 eV with finer grids moved the meta-GGAs' change of gap, Fermi level and mass by at most 1%. For Al in 54 atoms of Si, a finer k-mesh moved HSE06's by 3%, 1% and under 1%. The array's shape matters. For 147 dopants in two shapes of cell, scaled to one concentration, r²SCAN's change of gap differed by a median of 0.012 eV (28% of it), and for one in ten by over 0.04 eV, or more than its own size. ", "HSE06, a screened hybrid": {"k_mesh": "2×2×2, shifted off Γ", "spin": "It was started with a moment, and the array's moments are all parallel. An edge's level is the two spins' mean.", "outcome": "The dopant mixes so strongly with the host's valence band that its holes are neither clearly free nor clearly bound, so they are given no number, Fermi level or mass.", "moment_bohr_magnetons": {"cell": 3.0, "in_the_dopant's_sphere": 2.33, "in_its_neighbours'": -0.05}, "undoped_gap_eV": 1.142, "conduction_edge": {"shift_eV": 0.057, "weight_kept_percent": 85, "on_the_dopant_percent": 7.7, "minority_spin_over_majority_eV": -0.017}, "valence_edge": {"note": "It isn't well defined, since the dopant spreads its weight over levels that lie well apart.", "split_in_the_minority_spin_between": [{"shift_eV": -0.526, "weight_percent": 16}, {"shift_eV": 0.14, "weight_percent": 79}]}, "valence_band_at_the_level_that_one_hole_for_each_dopant_would_reach": {"slope_over_the_undoped_band's": 0.75, "at_each_pair_of_k_points": [0.74, 0.75, 0.73], "with_only_the_seven_nearest_put_down_to_the_array": 0.69, "with_the_array's_own_slowing": 0.66, "weight_kept_percent": 71, "on_the_dopant_percent": 15.0, "mostly_in_its_shell": "d", "on_the_replaced_atom_when_undoped_percent": 1.6}, "dopant's_own_levels": [{"shell": "d", "lies": "in the valence band", "spin": "majority", "mean_eV": -0.9, "filled_percent": 100, "on_the_dopant_percent": 34}, {"shell": "d", "lies": "in the conduction band", "spin": "majority", "filled_percent": 0, "on_the_dopant_percent": 56}, {"shell": "d", "lies": "in the conduction band", "spin": "majority", "filled_percent": 0, "on_the_dopant_percent": 45}], "energies_looked_at_eV": [-1.1, 3.6]}, "r²SCAN, a meta-GGA": {"k_mesh": "6×6×6, shifted off Γ", "spin": "It was started with a moment, and the array's moments are all parallel. An edge's level is the two spins' mean.", "outcome": "The dopant mixes so strongly with the host's valence band that its holes are neither clearly free nor clearly bound, so they are given no number, Fermi level or mass.", "moment_bohr_magnetons": {"cell": 2.82, "in_the_dopant's_sphere": 2.13, "in_its_neighbours'": -0.06}, "undoped_gap_eV": 0.779, "conduction_edge": {"shift_eV": 0.069, "weight_kept_percent": 82, "on_the_dopant_percent": 9.6, "split_in_the_majority_spin_between": [{"shift_eV": 0.077, "weight_percent": 77}, {"shift_eV": 0.52, "weight_percent": 7}], "minority_spin_over_majority_eV": -0.032}, "valence_edge": {"note": "It isn't well defined, since the dopant spreads its weight over levels that lie well apart.", "split_in_the_minority_spin_between": [{"shift_eV": -0.559, "weight_percent": 10}, {"shift_eV": 0.042, "weight_percent": 84}]}, "dopant's_own_levels": [{"shell": "d", "lies": "in the valence band", "spin": "majority", "mean_eV": -0.48, "range_eV": [-1.36, -0.16], "filled_percent": 99, "on_the_dopant_percent": 58}, {"shell": "d", "lies": "in the valence band", "spin": "minority", "mean_eV": -0.27, "range_eV": [-0.65, -0.13], "filled_percent": 85, "on_the_dopant_percent": 28}, {"shell": "d", "lies": "in the conduction band", "spin": "majority", "mean_eV": 1.34, "range_eV": [1.73], "filled_percent": 0, "on_the_dopant_percent": 45}, {"shell": "d", "lies": "in the conduction band", "spin": "minority", "mean_eV": 2.26, "range_eV": [1.52, 3.25], "filled_percent": 0, "on_the_dopant_percent": 36}], "energies_looked_at_eV": [-1.2, 3.2]}, "TASK, a meta-GGA made for band gaps": {"k_mesh": "6×6×6, shifted off Γ", "spin": "It was started with a moment, and the array's moments are all parallel. An edge's level is the two spins' mean.", "outcome": "The dopant mixes so strongly with the host's valence band that its holes are neither clearly free nor clearly bound, so they are given no number, Fermi level or mass.", "moment_bohr_magnetons": {"cell": 2.98, "in_the_dopant's_sphere": 2.45, "in_its_neighbours'": -0.14}, "undoped_gap_eV": 1.024, "conduction_edge": {"shift_eV": 0.07, "weight_kept_percent": 77, "on_the_dopant_percent": 12.0, "split_in_the_majority_spin_between": [{"shift_eV": 0.05, "weight_percent": 67}, {"shift_eV": 0.22, "weight_percent": 10}, {"shift_eV": 0.402, "weight_percent": 14}], "minority_spin_over_majority_eV": -0.003}, "valence_edge": {"note": "It isn't well defined, since the dopant spreads its weight over levels that lie well apart.", "split_in_the_minority_spin_between": [{"shift_eV": -0.589, "weight_percent": 14}, {"shift_eV": 0.109, "weight_percent": 81}]}, "dopant's_own_levels": [{"shell": "d", "lies": "in the valence band", "spin": "majority", "mean_eV": -0.57, "range_eV": [-1.54, -0.2], "filled_percent": 100, "on_the_dopant_percent": 61}, {"shell": "d", "lies": "in the conduction band", "spin": "majority", "mean_eV": 1.39, "range_eV": [1.1, 1.92], "filled_percent": 0, "on_the_dopant_percent": 50}, {"shell": "d", "lies": "in the conduction band", "spin": "minority", "mean_eV": 2.78, "range_eV": [2.34, 3.18], "filled_percent": 0, "on_the_dopant_percent": 32}], "energies_looked_at_eV": [-1.3, 3.4]}, "LAK, a meta-GGA made for gaps and bonding": {"k_mesh": "6×6×6, shifted off Γ", "spin": "It was started with a moment, and the array's moments are all parallel. An edge's level is the two spins' mean.", "outcome": "It gives no free carriers to the host's bands. The Fermi level lies in a partly filled band of the dopant's own making.", "moment_bohr_magnetons": {"cell": 1.03, "in_the_dopant's_sphere": 1.27, "in_its_neighbours'": -0.15}, "undoped_gap_eV": 1.137, "conduction_edge": {"note": "It isn't well defined, since the dopant spreads its weight over levels that lie well apart.", "split_in_the_majority_spin_between": [{"shift_eV": 0.0, "weight_percent": 50}, {"shift_eV": 0.202, "weight_percent": 21}, {"shift_eV": 0.317, "weight_percent": 19}]}, "valence_edge": {"shift_eV": -0.109, "weight_kept_percent": 88, "on_the_dopant_percent": 12.0, "minority_spin_over_majority_eV": 0.07}, "impurity_bands_in_the_gap": [{"spin": "majority", "mean_eV": 0.07, "range_eV": [0.0, 0.15], "filled_percent": 51, "on_the_dopant_percent": 86, "on_its_neighbours_percent": 2, "can_hold_electrons": 2}], "dopant's_own_levels": [{"shell": "d", "lies": "in the valence band", "spin": "majority", "mean_eV": -0.96, "range_eV": [-1.29, -0.44], "filled_percent": 100, "on_the_dopant_percent": 34}, {"shell": "d", "lies": "in the valence band", "spin": "minority", "mean_eV": -0.52, "range_eV": [-0.92, -0.26], "filled_percent": 100, "on_the_dopant_percent": 30}, {"shell": "d", "lies": "in the gap", "spin": "majority", "mean_eV": 0.07, "range_eV": [0.01, 0.15], "filled_percent": 51, "on_the_dopant_percent": 86}, {"shell": "d", "lies": "in the conduction band", "spin": "majority", "mean_eV": 1.47, "range_eV": [1.22, 1.85], "filled_percent": 0, "on_the_dopant_percent": 52}, {"shell": "d", "lies": "in the conduction band", "spin": "minority", "mean_eV": 1.82, "range_eV": [1.24, 2.7], "filled_percent": 0, "on_the_dopant_percent": 52}], "energies_looked_at_eV": [-1.1, 3.5]}}, "run_times": ["PBEsol relaxation of a doped cell in VASP, 6 runs (64 atoms): 353 to 816 s each on 8 vCPUs (AMD EPYC, Intel Xeon).", "r²SCAN relaxation of a doped cell in VASP, 2 runs (64 atoms): 775 to 1,063 s each on 16 vCPUs (AMD EPYC).", "r²SCAN relaxation of a doped cell in VASP (64 atoms): 2,231 s on 32 vCPUs (Intel Xeon).", "r²SCAN stress of the doped cell in VASP (64 atoms): 2,714 s on 16 vCPUs (Intel Xeon).", "r²SCAN stress of the undoped cell in VASP (64 atoms): 514 s on 16 vCPUs (AMD EPYC).", "r²SCAN bands of the doped cell in VASP (64 atoms): 908 s on 32 vCPUs (Intel Xeon).", "r²SCAN bands of the undoped cell in VASP (64 atoms): 551 s on 16 vCPUs (AMD EPYC).", "r²SCAN bands of the undoped cell with carriers in a uniform background in VASP (64 atoms): 465 s on 16 vCPUs (AMD EPYC).", "TASK bands of the doped cell in VASP (64 atoms): 938 s on 32 vCPUs (AMD EPYC).", "TASK bands of the undoped cell in VASP (64 atoms): 495 s on 16 vCPUs (AMD EPYC).", "TASK bands of the undoped cell with carriers in a uniform background in VASP (64 atoms): 505 s on 16 vCPUs (AMD EPYC).", "LAK bands of the doped cell in VASP (64 atoms): 868 s on 32 vCPUs (AMD EPYC).", "LAK bands of the undoped cell in VASP (64 atoms): 493 s on 16 vCPUs (AMD EPYC).", "HSE06 bands of the doped cell in VASP (64 atoms): 3,937 s on 32 vCPUs (AMD EPYC).", "HSE06 bands of the undoped cell in VASP (64 atoms): 1,573 s on 32 vCPUs (AMD EPYC).", "HSE06 bands of the undoped cell with carriers in a uniform background in VASP (64 atoms): 1,330 s on 32 vCPUs (AMD EPYC)."]}